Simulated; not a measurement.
{"formula": "Dy(IO3)3·2H2O", "space_group": "P-1", "property": "refractive index and optical absorption", "method": {"name": "r²SCAN+rVV10 by independent particles, moved to HSE06's gap, without excitons, local fields, phonons or spin–orbit coupling", "program": "our DFT code", "known_error": "We have no test with 4f electrons held in the core, and in our tests on 54 other crystals with direct gaps over 1.2 eV, it missed the refractive index measured below the gap by 3% on average."}, "notes": ["Local fields would lower the index and the absorption most for light polarised perpendicular to its layers. In our tests on four layered semiconductors, that index less the one within the layers was 0.2 to 0.6 too high, so a large birefringence may be half the real one, and a small one many times too small or of the wrong sign. If p, d or f levels of I form a band edge, spin–orbit coupling mixes them, which can brighten a weak or forbidden transition, though not one that parity forbids, and can shrink the spread between polarisations. The 4f electrons of Dy are held in the core, so every transition from or to them is missing, and the real crystal can absorb light below these onsets.", "Coordinates of k are in the reciprocal axes of the conventional cell.", "The remaining notes are on the crystal's structure and ground state.", "Dy is calculated as trivalent, with its 4f electrons held in the core, so their moment and levels are left out. Its PAW file is pslibrary's, regenerated with an added f projector that was set by agreement with VASP.", "The gap in r²SCAN+rVV10 is usually too narrow, but the 4f levels that are left out, above all Pr's and Tb's, can really lie inside a wide gap, and make the real one narrower still.", "The ground state's values with spin–orbit coupling are our DFT code's without it, plus the changes that VASP finds in r²SCAN, since our DFT code can't add it with our PAW files that hold 4f electrons in the core."], "structure": {"cell": {"a": 6.974, "b": 7.093, "c": 10.473, "alpha": 94.04, "beta": 104.65, "gamma": 109.47}, "sites": [["Dy", "2i", 0.1129, 0.4136, 0.2889], ["H", "2i", 0.1208, 0.2565, 0.9011], ["H", "2i", 0.18, 0.0234, 0.3133], ["H", "2i", 0.1958, 0.0732, 0.893], ["H", "2i", 0.2906, 0.0902, 0.2031], ["I", "2i", 0.2804, 0.7276, 0.0373], ["I", "2i", 0.2793, 0.3542, 0.6677], ["I", "2i", 0.3117, 0.8506, 0.5708], ["O", "2i", 0.0851, 0.63, 0.128], ["O", "2i", 0.0909, 0.8573, 0.6308], ["O", "2i", 0.1038, 0.8066, 0.9115], ["O", "2i", 0.1492, 0.7387, 0.3979], ["O", "2i", 0.227, 0.136, 0.267], ["O", "2i", 0.2242, 0.5596, 0.7488], ["O", "2i", 0.2419, 0.2203, 0.8945], ["O", "2i", 0.2886, 0.4666, 0.5166], ["O", "2i", 0.3935, 0.1134, 0.5425], ["O", "2i", 0.4394, 0.9716, 0.1402], ["O", "2i", 0.4368, 0.5487, 0.2435]], "relaxed_in": "r²SCAN+rVV10", "starting_structure": "a measured one from the Crystallography Open Database"}, "values": {"refractive_index_at_long_wavelengths": 1.93, "electronic_permittivity": 3.74, "refractive_index_at_589_nm": 1.98, "refractive_index_at_589_nm_by_polarisation": {"at 13° from b": 1.94, "at 41° from a": 1.97, "at 9° from c": 2.01}, "birefringence_at_long_wavelengths": 0.057, "birefringence_at_589_nm": 0.063, "abbe_number": 31, "onset_of_direct_absorption_at_1_per_μm_eV": 5.22, "onset_above_band_gap_eV": 0.12, "onset_of_direct_absorption_at_10_per_μm_eV": 5.45, "direct_absorption_at_589_nm_per_μm": 0, "efficiency_of_an_ideal_solar_cell_0.5_μm_thick_by_direct_absorption_percent": 0.0}, "ground_state": {"method": "r²SCAN+rVV10", "program": "our DFT code", "energy_above_hull_meV_per_atom": 0, "magnetic_order_without_4f_moments": "none"}, "notes_on_the_results": {"notes": ["Every transition is moved up by 0.98 eV, which makes the least direct gap 5.11 eV, as in HSE06. That is also its band gap.", "The transition across r²SCAN+rVV10's least direct gap, at the zone-boundary point k = (0.5, 0, 0), is forbidden or nearly so: its Kane energy 2|p|²/m is under 0.01 eV. The first transition at that point whose mean Kane energy is 1 eV or more lies 0.50 eV higher.", "Some polarisation reaches 1 per μm at 5.20 eV, and at 5.37 eV all of them do, a spread of 0.16 eV. The first polarisation lies at 18° from a and the last at 45° from c, 89° apart.", "Up to 12 eV, the mean ε₂, smoothed by 0.1 eV, has a peak of 4.8 at 6.5 eV.", "The onsets share the error of HSE06's gap. In our tests on crystals other than halides to which it gave 4 to 6 eV, HSE06 missed 14 measured band gaps by 0.4 eV on average, nearly always too narrow, and 28 edges of absorption by as much, either way.", "The remaining notes are on the crystal's structure and ground state.", "Its volume ends 8% smaller than in the measured structure from which it began. The calculation leaves out thermal and zero-point expansion."]}, "run_times": {"this_property": ["Our DFT code, HSE06 single point with band energies (38 atoms, 18 k-points, bands at 7 k-points): 6.9 min on 16 vCPUs (AMD EPYC).", "Our DFT code, r²SCAN+rVV10 single point with independent-particle optics (38 atoms, 48 k-points, 247 bands, k·p interpolation between the k-points): 68 s on 16 vCPUs (Intel Xeon).", "Our DFT code, r²SCAN+rVV10 single point with independent-particle optics (38 atoms, 48 k-points, 1 k-point for the optics, 72 empty bands): 35 s on 16 vCPUs (AMD EPYC).", "Together these used 2.3 vCPU-hours."]}}